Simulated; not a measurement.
{"subject": "Segregation of Al in place of Cu to the coincidence interface of Al-terminated θ-CuAl2(001) with Ta-terminated WC-type TaN(0001)", "series": ["Guests in place of Cu at the coincidence interface of Al-terminated θ-CuAl2(001) with Ta-terminated WC-type TaN(0001), in which the guest changes", "Al in place of Cu at the interfaces of CuAl2 (θ phase), in which the other material or the faces that meet changes"], "method": "Plane-wave PAW r²SCAN, at a cutoff of 510 eV, with no spin–orbit coupling, zero-point energy or entropy. The periodic cell has 198 sites and one guest for every 1.08 nm² of the interface, 8.5 Å from its images. Its size is fixed, and its second interface, whose atoms are held, is 13.0 Å away across the CuAl2. The learned potential PET-MAD proposed forms at the interface from 41 starts. r²SCAN relaxed 6 of those forms, mostly the likeliest to be lowest. The perfect crystal, in a cell of 96 sites, was searched likewise. A guest beside a vacancy wasn't tried, and a large one may lie lower there. Nor was it tried on the sites of the TaN or inside that, where it may lie lower. Relaxations ran to 0.015 eV/Å, looser than the program's default, on 4 k-points with a Gaussian smearing of 0.25 eV. Each energy is a single point on 22 k-points, at a smearing of 0.15 eV, with a search for lower electronic states, extrapolated to no smearing. In those the program solves a few k-points and interpolates to the rest, which isn't its default, and the search's trials take a coarser mesh. The other cells' meshes are about as dense. The other methods are such single points on r²SCAN's lowest structures, scaled to their own volume of CuAl2: PBEsol (480 eV, lengths × 1.0011) and RPBE (480 eV, lengths × 1.0199). Neighbours are an element's atoms up to 1.25 times as far as its nearest. A Bader charge is left out where the program warned that the basins are ill-defined. A segregation energy is a form's energy less that of the guest's lowest form in the perfect crystal, so a negative one means that the interface binds it. Whether the guest would dissolve or precipitate isn't tested.", "known_errors": "In our tests on 6 cases at interfaces, twice the area moved the lowest segregation energy by 0.04 eV on average (8% of the mean size, and at most 0.11 eV), and the change in the work of separation by 0.07 eV on average (8% of the mean size, and at most 0.18 eV). Harder searches on other potentials found a form over 0.05 eV lower, in the bulk or at the interface, in none of 20 random cases, and on the faces in 4 of 20. None of those tests had a compound wire or SiO2. ", "lab_check": "Too few measurements could be compared to pass or fail our segregation energies at interfaces. Against the only one, a loosely measured enthalpy at Al's interface with Al₂O₃, r²SCAN bound the guest too weakly, by 57% of the measured size.", "clean_interface": {"method": "r²SCAN", "surface_cells_of_wire_and_partner": [3, 15], "angle_between_their_shortest_lattice_vectors_deg": 15.0, "wire_strain_percent": 0, "partner_principal_strains_percent": [0.1, -3.7], "wire_thickness_A": 13.0, "partner_thickness_A": 11.0, "wire_atoms_in_a_full_layer": 18, "wire_atoms_added_at_the_interface": 3, "wires_outer_layers": [{"atoms": 15, "spacing_from_the_partners_first_layer_A": 2.29}], "pairs_across_the_interface": {"Al-N": {"shortest_A": 3.65}, "Al-Ta": {"shortest_A": 2.73, "within_3.49_A": {"pairs_per_nm2": 41.7, "mean_A": 2.83}}, "Cu-Ta": {"shortest_A": 4.0}}, "work_of_separation_J_m2": 4.26, "parted_face": "The faces keep the interface's own arrangement or number of atoms, so they aren't both perfect.", "work_of_adhesion_against_a_perfect_face_J_m2": 3.75, "work_of_parting_one_layer_within_the_wire_J_m2": 2.36, "found_by": "learned potentials' searches over translations and the number of the wire's formula units, with the lowest forms relaxed in r²SCAN. The orientation and termination were chosen, and the interface was kept sharp.", "antisites": "Unlike atoms of the wire have changed places beside the clean interface, so some may lie on the other element's sites. Sites here are named by their atoms in the clean cell. So a guest or vacancy in such an atom's place is really on the other sublattice, and its binding includes that antisite's removal, while the other element in its place restores the crystal's order."}, "in_the_perfect_crystal": [{"form": "in place of Cu", "r²SCAN": {"site_without_the_guest": {"neighbours": "2 Cu at a mean 2.40 Å and 8 Al at a mean 2.56 Å", "Voronoi_volume_A3": 12.1}, "guest_to_neighbours_A": {"Cu": [2.37, 2.37], "Al": [2.66, 2.66, 2.66, 2.66, 2.66, 2.67, 2.67, 2.67]}, "guest_Voronoi_volume_A3": 13.3, "largest_move_of_the_host_A": 0.11, "guest_Bader_charge_e": 0.19}}], "at_the_interface": [{"form": "in place of Cu, 3.4 Å from the plane (the roomiest site)", "such_places_per_nm2": 0.93, "r²SCAN": {"site_without_the_guest": {"neighbours": "7 Al at a mean 2.68 Å and 3 Cu at a mean 2.71 Å", "Voronoi_volume_A3": 14.5}, "guest_to_neighbours_A": {"Cu": [2.44, 2.52, 2.99], "Al": [2.56, 2.58, 2.65, 2.82, 2.85, 2.89, 3.07, 3.11]}, "guest_Voronoi_volume_A3": 15.5, "largest_move_of_the_host_A": 0.19, "segregation_energy_eV": -0.47}}, {"form": "off its site, 3.7 Å from the plane, with one Cu site left empty 3.0 Å away", "such_places_per_nm2": 0.93, "r²SCAN": {"site_without_the_guest": {"neighbours": "6 Al at a mean 2.57 Å and 4 Cu at a mean 2.62 Å", "Voronoi_volume_A3": 13.2}, "guest_off_that_site_A": 3.03, "guest_to_neighbours_A": {"Cu": [2.47, 2.53, 2.55, 2.73], "Al": [2.55, 2.64, 2.74, 2.79, 2.8, 2.85]}, "guest_Voronoi_volume_A3": 14.9, "largest_move_of_the_host_A": 2.02, "segregation_energy_eV": -0.33}}, {"form": "in place of Cu, 3.1 Å from the plane", "such_places_per_nm2": 0.93, "r²SCAN": {"site_without_the_guest": {"neighbours": "6 Al at a mean 2.58 Å and 3 Cu at a mean 2.49 Å", "Voronoi_volume_A3": 13.3}, "guest_to_neighbours_A": {"Cu": [2.39, 2.41, 2.53], "Al": [2.52, 2.58, 2.67, 2.68, 2.81, 2.95]}, "guest_Voronoi_volume_A3": 14.4, "largest_move_of_the_host_A": 0.21, "segregation_energy_eV": -0.24}}, {"form": "off its site, 3.4 Å from the plane, with one Cu site (the tightest) left empty 2.0 Å away", "such_places_per_nm2": 0.93, "r²SCAN": {"site_without_the_guest": {"neighbours": "2 Cu at a mean 2.43 Å and 7 Al at a mean 2.50 Å", "Voronoi_volume_A3": 12.4}, "guest_off_that_site_A": 1.99, "guest_to_neighbours_A": {"Cu": [2.5, 2.59, 2.61, 3.06], "Al": [2.64, 2.71, 2.74, 2.79, 2.84, 3.06, 3.08]}, "guest_Voronoi_volume_A3": 16.1, "largest_move_of_the_host_A": 1.53, "segregation_energy_eV": -0.11}}, {"form": "in place of Cu, 3.2 Å from the plane", "such_places_per_nm2": 0.93, "r²SCAN": {"site_without_the_guest": {"neighbours": "6 Al at a mean 2.54 Å and 3 Cu at a mean 2.46 Å", "Voronoi_volume_A3": 13.0}, "guest_off_that_site_A": 1.32, "guest_to_neighbours_A": {"Cu": [2.44, 2.46, 2.72, 2.74], "Al": [2.58, 2.61, 2.83, 2.86, 2.86, 3.07]}, "guest_Voronoi_volume_A3": 15.4, "largest_move_of_the_host_A": 1.21, "segregation_energy_eV": 0.07}}, {"form": "off its site, 3.4 Å from the plane, with one Cu site left empty 2.0 Å away", "such_places_per_nm2": 0.93, "r²SCAN": {"site_without_the_guest": {"neighbours": "7 Al at a mean 2.46 Å and 1 Cu at a mean 2.44 Å", "Voronoi_volume_A3": 12.9}, "guest_off_that_site_A": 2.01, "guest_to_neighbours_A": {"Al": [2.54, 2.62, 2.72, 2.76, 2.77, 2.81, 3.14], "Cu": [2.63, 2.68, 2.71]}, "guest_Voronoi_volume_A3": 15.9, "largest_move_of_the_host_A": 1.52, "segregation_energy_eV": 0.51}}], "lowest_form": {"segregation_energy_eV": {"r²SCAN": -0.47, "PBEsol": -0.52, "RPBE": -0.43}, "agreement": "The methods agree on the sign. In r²SCAN, PBEsol and RPBE the interface binds the guest. They span 0.09 eV, or 17% of the largest."}, "cohesion": {"method": "The cell is parted between its two materials by 13 Å of vacuum, with a dipole correction, and relaxed. The change in the work of separation is the guest's energy on the faces less that in its lowest form at the interface (Rice and Wang's measure), so a positive one strengthens it and a negative one embrittles it. This is ideal brittle parting, with no plasticity, and it matters only as far as the guest gathers there. r²SCAN relaxed 3 of the potential's forms on the faces. The two materials stay joined at the cell's second interface.", "lab_check": "This sort missed its lab check, of the sign of a guest's effect on adhesion. With the guest in the lowest form that counted on either face, r²SCAN (in some cases r²SCAN+rVV10) had the right sign in 12 of 13 cases where it lowers a measured adhesion, and in 6 of 11 where it raises one (3 of 11 before we found values on oxides' faces unsound, and stopped counting them). With the guest kept on the wire's face those were 9 of 13 and 9 of 11. Most of the measurements are loose, and a bare face can be far more reactive than a real one.", "doubts": ["Some of these results are doubtful; see the notes after them."], "with_the_guest_on_the_face_of_the_wire": {"form": "in place of Cu, 3.7 Å beneath the outermost plane of the face of CuAl2", "r²SCAN": {"site_without_the_guest": {"neighbours": "7 Al at a mean 2.63 Å and 3 Cu at a mean 2.53 Å", "Voronoi_volume_A3": 13.4}, "guest_off_that_site_A": 0.66, "guest_to_neighbours_A": {"Cu": [2.5, 2.51, 2.52], "Al": [2.62, 2.71, 2.82, 2.83, 2.89, 2.92, 3.11, 3.11, 3.13, 3.25]}, "guest_Voronoi_volume_A3": 15.3, "largest_move_of_the_host_A": 1.4, "change_in_work_function_eV": 0.08, "segregation_energy_eV": -1.04}}, "with_the_guest_on_the_face_of_the_other_material": "No form there counted, so there's no value, though that parting may be the easier one.", "notes_on_the_results": {"doubts": ["A form that counts on the faces moves three or more of the host's atoms by over 0.6 Å in this narrow cell, so its energy may depend on the coverage. ", "In r²SCAN, on the faces, the cell without the guest is magnetic, which may be an artefact.", "The clean CuAl2 parts more easily within itself, so this isn't where the joint would break, and its own atoms may also gain by staying on the other face.", "So its faces are metastable, and the value of a guest that disturbs them is unsure by up to about 1.5 eV."]}}, "structure": {"about": "The lowest form at the interface, relaxed in r²SCAN, in Å, from the guest outwards. The interface is normal to z.", "cell": [[6.001, 6.001, 0.0], [-12.001, 6.001, 0.0], [-0.927, -0.064, 23.993]], "atoms": "Al 0.00 0.00 0.00; Cu 1.28 1.27 -1.64; Cu -1.92 -1.56 0.47; Al 2.25 -0.95 -0.76; Al -2.40 0.78 -0.54; Al -0.43 -1.12 2.36; Al -0.27 2.80 -0.15; Al 0.16 -2.82 -0.43; Al 1.55 0.87 2.29; Cu -1.75 -1.60 -1.83; Al -1.15 1.69 2.29; Al 0.32 -0.76 -3.00; Al -0.81 2.23 -2.79; Al 2.40 -1.90 2.28; Al -3.18 -0.33 2.27; Al 3.26 2.28 -0.52; Al -2.68 0.37 -3.10; Al 0.77 3.68 2.28; Al 3.27 0.30 -3.01; Cu 1.18 1.25 -4.12; Al -4.27 -1.23 -0.55; Cu 4.12 -1.68 0.56; Al 0.39 -3.82 2.38; Al -2.45 -3.10 2.29; Al -3.28 3.25 -0.02; Al 2.18 -2.67 -3.09; Cu -4.56 1.08 0.62; Ta 1.23 -0.73 4.58; Al -0.81 -3.69 -3.01; Ta -1.57 0.09 4.58; Cu -1.73 -1.66 -4.22; Cu -1.75 4.31 -1.57; Al 2.17 3.32 -2.89; Al 4.44 0.10 2.24; Cu 4.26 -1.78 -1.89; Al 3.23 -3.77 -0.57; Ta 0.43 2.08 4.60; Cu 1.18 -4.95 0.47; Cu -4.65 1.27 -1.75; Cu 1.18 -4.63 -1.88; Al 5.10 0.30 -0.70; Al -3.99 2.54 2.42; Al -1.97 4.41 2.33; Ta -0.79 -2.72 4.61; Ta 3.23 1.28 4.57; Al -3.85 3.40 -2.96; Ta -2.37 2.87 4.61; Al 2.22 -0.72 -5.49; Al 3.15 -4.66 2.31; Al 0.24 3.31 -5.11; Al -0.60 0.05 -6.09; Ta -3.59 -1.92 4.58; Ta 2.04 -3.52 4.59; Cu -1.78 4.27 -4.03; Al -2.52 2.09 -5.23; N -0.38 -1.11 6.06; Al 0.19 -2.74 -5.54; Cu 4.19 -1.83 -4.28; Ta 4.03 -1.51 4.61; N 1.63 0.88 6.05; Cu -2.77 5.74 0.40; Al 5.27 -2.78 2.33; N -1.18 1.69 6.07; Ta -4.38 0.88 4.61; Cu 1.28 -4.64 -4.28; Cu -4.79 1.31 -4.12; Al 3.24 2.24 -5.15; Al -3.83 -0.76 -5.19; Al -5.75 -0.76 -2.95; Al -6.15 0.44 2.30; Al -6.65 0.34 -0.56; Al 6.02 -2.92 -0.39; N 2.42 -1.90 6.06; Cu 1.37 1.55 -6.53; N -3.18 -0.31 6.06; Al 6.21 -0.70 -3.17; Al 5.13 -3.87 -2.93; N 0.82 3.69 6.06; Al 3.20 -5.74 -2.81; Cu -2.10 -1.94 -6.57; N -2.39 -3.11 6.06; N 0.42 -3.91 6.06; Al 5.06 0.43 -5.27; N 4.42 0.10 6.05; Cu 7.43 -0.98 -1.10; Ta 6.03 0.48 4.59; Ta 1.22 -0.71 7.50; Al 7.28 -0.71 2.26; Al 3.08 -3.60 -6.02; Ta -1.58 0.08 7.50; N -3.98 2.49 6.06; N -1.98 4.49 6.07; Ta 0.43 2.08 7.51; Ta -5.18 3.70 4.58; Cu -1.84 4.13 -6.44; Ta -6.38 -1.13 4.59; Ta -3.17 5.68 4.61; Ta -0.78 -2.71 7.50; Cu -4.59 1.38 -6.48; Cu 4.55 -1.51 -6.60; Ta 3.22 1.29 7.50; N 3.22 -4.71 6.06; Ta -2.37 2.88 7.50; N 5.22 -2.71 6.05; Al 1.40 -1.93 -8.10; Ta 2.02 -3.51 7.49; Cu 0.77 0.39 -8.48; Ta -3.58 -1.92 7.50; N -5.99 0.49 6.06; Cu -0.92 -1.30 -8.49; Ta 4.02 -1.51 7.49; Al 6.32 -2.68 -5.27; Ta -7.17 1.68 4.57; Al -0.24 2.53 -8.29; Al 3.12 0.22 -8.11; Ta -4.38 0.88 7.50; Al -6.96 0.45 -5.28; Al -3.06 -0.29 -8.27; Al -0.76 -3.66 -8.11; N -0.38 -1.11 8.96; Al -5.48 -1.06 -7.19; N 1.62 0.89 8.96; Al 2.50 2.95 -8.31; N -1.17 1.69 8.96; Al -3.07 2.56 -8.32; N 7.22 -0.70 6.06; N 2.42 -1.91 8.95; N -3.18 -0.31 8.96; Ta 6.02 0.49 7.49; Cu 3.74 -2.41 -8.57; Cu 6.98 0.94 -6.60; N 0.82 3.69 8.96; Cu 1.88 -4.26 -8.56; N 0.42 -3.91 8.95; N -2.38 -3.11 8.96; Al 8.26 -0.73 -5.26; Ta -5.18 3.69 7.49; Ta -6.37 -1.12 7.50; Cu -1.38 4.63 -8.67; Ta -3.17 5.69 7.49; N 4.42 0.09 8.95; Al 5.65 -0.20 -8.35; N -3.98 2.49 8.95; Cu -5.16 0.85 -8.66; N -1.97 4.49 8.95; Ta -7.18 1.69 7.49; Ta 1.23 -0.71 10.42; Ta -1.57 0.09 10.41; Al 4.35 -4.88 -8.30; N 3.22 -4.71 8.94; Ta 0.43 2.09 10.42; Al 6.21 -2.83 -8.21; Ta -0.68 0.18 -10.67; N 5.22 -2.71 8.94; N -5.98 0.48 8.95; Ta -0.77 -2.71 10.42; Ta 2.17 -0.67 -10.64; Ta 0.16 -2.68 -10.63; Ta 1.34 2.12 -10.69; Ta 3.23 1.29 10.43; Ta -2.37 2.89 10.40; Ta 2.03 -3.51 10.38; Ta -2.63 -1.85 -10.68; Ta -3.57 -1.92 10.42; Ta -1.47 2.95 -10.72; Ta 4.03 -1.51 10.39; Ta -3.45 0.96 -10.72; Ta -4.37 0.88 10.40; Ta 4.16 1.33 -10.59; N 7.22 -0.71 8.94; Ta 2.96 -3.47 -10.75; Al 8.29 -0.74 -8.21; Ta 4.97 -1.46 -10.71; N -0.38 -1.10 11.89; Ta -5.44 -1.07 -10.59; N -1.17 1.70 11.84; N 1.64 0.88 11.88; Ta 6.03 0.49 10.39; Ta -4.26 3.76 -10.65; Ta -5.17 3.69 10.39; N 2.44 -1.91 11.83; Ta -3.17 5.69 10.39; N -3.18 -0.31 11.84; Ta -6.37 -1.11 10.42; Ta -2.29 5.78 -10.73; N 0.83 3.69 11.86; N 0.43 -3.92 11.83; N -2.37 -3.12 11.88; Ta -6.29 1.78 -10.73; N 4.42 0.09 11.84; N -3.99 2.51 11.82; Ta -7.17 1.68 10.38; Ta 6.96 0.52 -10.71; N -1.96 4.50 11.86; N 3.23 -4.71 11.79; N 5.23 -2.71 11.82; N -5.98 0.48 11.86; N 7.22 -0.72 11.82"}, "run_times": ["relaxations with the learned potential PET-MAD, which propose the guest's sites, 3 runs (96 to 198 atoms): 76 to 482 s each on 16 vCPUs (AMD EPYC, Intel Xeon).", "r²SCAN relaxation, 2 runs (96 atoms): 94 to 129 s each on 8 vCPUs (AMD EPYC, Intel Xeon).", "r²SCAN single point, with a search for lower electronic states, in the DFT code, 2 runs (96 atoms): 359 to 1,517 s each on 8 vCPUs (AMD EPYC, Intel Xeon).", "PBEsol stresses of the perfect crystal, for its lattice, in the DFT code (6 atoms): 51 s on 16 vCPUs (AMD EPYC).", "PBEsol single point, with a search for lower electronic states, in the DFT code, 2 runs (96 atoms): 186 to 201 s each on 8 vCPUs (AMD EPYC, Intel Xeon).", "RPBE stresses of the perfect crystal, for its lattice, in the DFT code (6 atoms): 49 s on 16 vCPUs (AMD EPYC).", "RPBE single point, with a search for lower electronic states, in the DFT code, 2 runs (96 atoms): 235 to 646 s each on 8 vCPUs (AMD EPYC, Intel Xeon).", "r²SCAN relaxation, 7 runs (198 atoms): 16 to 33 s each on one H100.", "r²SCAN relaxation, 11 runs (198 atoms): 278 to 1,689 s each on 16 vCPUs (AMD EPYC, Intel Xeon).", "r²SCAN single point, with a search for lower electronic states, in the DFT code, 3 runs (198 atoms): 80 to 444 s each on one H100.", "r²SCAN single point, with a search for lower electronic states, in the DFT code, in which at least one calculation stopped for want of memory, 4 runs: 190 to 531 s each on 16 vCPUs (AMD EPYC, Intel Xeon, Intel Xeon Platinum 8488C).", "r²SCAN single point, with a search for lower electronic states, in the DFT code, 4 runs (198 atoms): 650 to 779 s each on 32 vCPUs (AMD EPYC).", "r²SCAN single point, with a search for lower electronic states, in the DFT code, 2 runs (198 atoms): 2,278 to 5,542 s each on 16 vCPUs (Intel Xeon).", "PBEsol single point, with a search for lower electronic states, in the DFT code, 4 runs (198 atoms): 33 to 91 s each on one H100.", "RPBE single point, with a search for lower electronic states, in the DFT code, 4 runs (198 atoms): 32 to 203 s each on one H100."]}